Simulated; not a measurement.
{"formula": "Rb3SmP2S8", "space_group": "P2_1", "property": "surface energy and band edges", "of": {"face": "(0 0 1)", "termination": "Rb, with S at 0.17 Å beneath it as cut"}, "method": {"name": "r²SCAN+rVV10 on a slab, with HSE06 for the band edges that are marked so", "program": "our DFT code", "known_error": "In our tests on ten faces, ionisation energies were on average 0.4 eV off in HSE06 and 0.8 in r²SCAN, and up to 1.1 and 1.7 too low (MgO), and seven faces' affinities 0.3 and 0.4 eV off on average, and up to 0.9 and 1.2; the surface energy is untested."}, "notes": ["The cut breaks 18.5 Rb–S (3.31 to 4.02 Å) bonds per nm², for the two new faces together.", "The band edges leave out the 4f levels of Sm, which may really lie in the gap and set the ionisation energy or the affinity.", "The slab is bare and stoichiometric. A learned potential (PET-OMat) chose its cut and starting positions, from which r²SCAN+rVV10 relaxed it, with its middle held. A reconstruction may have been missed.", "The remaining notes are on the crystal's structure and ground state.", "Sm is calculated as trivalent, with its 4f electrons held in the core, so their moment and levels are left out. Its PAW file is pslibrary's, regenerated with an added f projector that was set by agreement with VASP.", "Sm's empty 4f level may really lie below the conduction band, and narrow the gap.", "The gap in r²SCAN+rVV10 is usually too narrow, unless a real 4f level lies inside it."], "structure": {"cell": {"a": 9.624, "b": 6.758, "c": 11.373, "beta": 89.37}, "sites": [["Rb", "2a", 0.0995, -0.001, 0.347], ["Rb", "2a", 0.1348, 0.4961, 0.0878], ["Rb", "2a", 0.3421, 0.5, 0.5657], ["Sm", "2a", 0.3888, 0.9792, 0.8493], ["P", "2a", 0.1302, 0.0018, 0.6857], ["P", "2a", 0.4067, 0.0192, 0.1607], ["S", "2a", 0.0564, 0.5072, 0.3917], ["S", "2a", 0.1497, 0.7523, 0.7891], ["S", "2a", 0.1585, 0.242, 0.7938], ["S", "2a", 0.2302, 0.9987, 0.0633], ["S", "2a", 0.3039, 0.9975, 0.5805], ["S", "2a", 0.3981, 0.2592, 0.2695], ["S", "2a", 0.433, 0.5748, 0.9557], ["S", "2a", 0.4307, 0.7703, 0.2591]], "relaxed_in": "r²SCAN+rVV10", "starting_structure": "a calculated one from the Materials Project", "slab": {"atoms": 56, "thickness_A": 22.7, "surface_cell": {"a": 6.76, "b": 9.62, "gamma": 90.0}}}, "values": {"surface_energy_J_per_m2": 0.23, "ionisation_energy_eV": 4.7, "electron_affinity_eV": 2.29, "ionisation_energy_hse06_eV": 5.13, "electron_affinity_hse06_eV": 1.99, "gap_at_face_eV": 2.41, "tensile_surface_stress_averaged_over_directions_N_per_m": 0.0, "outer_atoms_move_out_from_slab_middle_A": {"Rb": -0.28}}, "ground_state": {"method": "r²SCAN+rVV10", "program": "our DFT code", "energy_above_hull_meV_per_atom": 0, "magnetic_order_without_4f_moments": "none"}, "run_times": {"this_property": ["The learned potential PET-OMat, first guess at the structure, which DFT may not use (28 atoms): 10 s on 4 vCPUs (Intel Xeon).", "The learned potential PET-OMat, screening and relaxations of candidate slabs, 3 runs (at most 128 atoms): from 58 s (1 face) to 10 min (16 faces) on 16 vCPUs, summing to 14 min.", "Our DFT code, r²SCAN+rVV10 relaxation in a fixed cell, 8 runs (cell with vacuum): from 35 s (28 atoms, 6 k-points, 6 steps) to 3.8 min (140 atoms, 3 k-points, 7 steps) on 16 vCPUs (Intel Xeon), summing to 15 min.", "Our DFT code, r²SCAN+rVV10 single point, 13 runs: from 10 s (28 atoms, 3×3×3 k-mesh) to 2.0 min (140 atoms, 3 k-points, cell with vacuum) on 16 vCPUs, summing to 12 min.", "Our DFT code, r²SCAN+rVV10 single point, 2 runs (28 atoms): 48 s (15 k-points) and 55 s (4 k-points, cell with vacuum) on 4 vCPUs (Intel Xeon).", "Our DFT code, r²SCAN+rVV10 single point with band energies, 5 runs: from 21 s (28 atoms, 18 k-points, bands at 1 k-point) to 11 min (140 atoms, 3 k-points, bands at 10 k-points, cell with vacuum) on 16 vCPUs (Intel Xeon), summing to 23 min.", "Our DFT code, r²SCAN+rVV10 single point with band energies (28 atoms, 12 k-points, bands at 1 k-point): 50 s on 4 vCPUs (Intel Xeon).", "Our DFT code, HSE06 single point with band energies (28 atoms, 18 k-points, bands at 1 k-point): 5.4 min on 32 vCPUs (Intel Xeon).", "Our DFT code, HSE06 single point, 2 runs (cell with vacuum): 3.6 min (28 atoms, 4 k-points) and 40 min (56 atoms, 2 k-points) on 16 vCPUs (Intel Xeon).", "Our DFT code, HSE06 single point, 2 runs (84 atoms, 2 k-points, cell with vacuum): 31 to 94 min each on 32 vCPUs.", "Together these used 98 vCPU-hours.", "These runs were for 4 cuts of its faces together."]}}